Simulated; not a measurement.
{"formula": "ZnSe", "space_group": "P6_3mc", "property": "refractive index and optical absorption", "method": {"name": "r²SCAN by independent particles, moved to HSE06's gap, without excitons, local fields, phonons or spin–orbit coupling", "program": "dft", "known_error": "In our tests on 54 crystals with direct gaps over 1.2 eV, it missed the refractive index measured below the gap by 3% on average, while Abbe numbers were about a quarter too high, and absorption near the edge was often only half the measured."}, "notes": ["The onsets share the error of HSE06's gap. In our tests on 150 semiconductors to which it gave 1 to 4 eV, HSE06 missed the measured gap by 0.3 eV on average, and was up to about 1 eV too narrow in ionic ones.", "The remaining notes are on the crystal's structure and ground state.", "A crystal with this formula and space group has been made, but this one began from another, predicted structure, and needn't have the same arrangement of atoms.", "The gap in r²SCAN is typically 20 to 30% too narrow, by our tests."], "caution": "Some of these results are doubtful; see the notes after them.", "structure": {"cell": {"a": 4.005, "c": 19.65}, "sites": [["Zn", "2a", 0, 0, 0], ["Zn", "2b", "1/3", "2/3", 0.1669], ["Zn", "2b", "1/3", "2/3", 0.8333], ["Se", "2a", 0, 0, 0.1251], ["Se", "2b", "1/3", "2/3", 0.2917], ["Se", "2b", "1/3", "2/3", 0.9581]], "relaxed_in": "r²SCAN", "starting_structure": "a calculated one from the Alexandria database"}, "values": {"refractive_index_at_long_wavelengths": 2.46, "electronic_permittivity": 6.04, "refractive_index_at_589_nm": 2.62, "refractive_index_at_589_nm_by_polarisation": {"across c": 2.62, "along c": 2.63}, "birefringence_at_long_wavelengths": 0.005, "birefringence_at_589_nm": 0.004, "abbe_number": null, "onset_of_direct_absorption_at_1_per_μm_eV": 2.47, "onset_above_band_gap_eV": 0.03, "onset_of_direct_absorption_at_10_per_μm_eV": 3.79, "direct_absorption_at_589_nm_per_μm": 0, "efficiency_of_an_ideal_solar_cell_0.5_μm_thick_by_direct_absorption_percent": 12.8}, "measured": ["Measured on ZnSe (cubic, F-43m): electronic permittivity 5.9.", "Measured on ZnSe (zincblende, F-43m): electronic permittivity 6.1.", "Measured on ZnSe (F-43m): electronic permittivity 5.7.", "Measured on ZnSe (F-43m): refractive index 2.4 (mean value).", "Measured on ZnSe (F-43m): refractive index 2.44 (at 2300 nm).", "Measured on ZnSe (F-43m): refractive index 2.44 (at 2000 nm, 298 K).", "Measured on ZnSe (F-43m): refractive index 2.4 (at 2500 nm).", "Measured on ZnSe (F-43m): refractive index 2.41 (at 10600 nm).", "Measured on ZnSe (phase not stated): refractive index 2.66 (single crystal, at 550 nm, cubic)."], "ground_state": {"method": "r²SCAN", "program": "dft", "energy_above_hull_meV_per_atom": 0, "magnetic_order": "none"}, "notes_on_the_results": {"notes": ["Every transition is moved up by 0.55 eV, which makes the least direct gap 2.43 eV, as in HSE06. That is also its band gap.", "The transition across r²SCAN's least direct gap, at Γ, is allowed: its Kane energy 2|p|²/m is 13.15 eV, as a mean over polarisations (13 across c and 14 along c). That is summed over the 3 transitions within about 0.03 eV of the lowest.", "The polarisations' onsets lie close together: their spread, from where one reaches 1 per μm to where all do, is 0.03 eV.", "Up to 9 eV, the mean ε₂, smoothed, has a peak of 14 at 6.4 eV.", "The mean index rises by 0.1965 from 656 to 486 nm, for an Abbe number of 8.3, which doesn't count, since the crystal absorbs at or near those wavelengths.", "Sunlight (AM1.5G) offers 7.1 mA/cm² above the band gap of 2.43 eV, of which a film 500 nm thick on a mirror, with no reflection at its front, absorbs 6.5. With only the radiative loss of a perfect absorber with that gap, a film's efficiency would be 12.8%.", "Spin–orbit coupling, which is left out, narrows the least direct gap by 0.14 eV, and may move the onsets by as much."]}, "run_times": {"this_property": ["HSE06 single point (12 atoms, 72 k-points): 30 s on 16 vCPUs (AMD EPYC).", "r²SCAN single point with independent-particle optics, 2 runs (12 atoms, 98 k-points): 23 s (1 k-point for the optics, 21 empty bands) and 7.5 min (52 empty bands) on 4 vCPUs (AMD EPYC).", "Together these used 40 vCPU-minutes."]}}